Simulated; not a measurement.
{"formula": "KCdSbCl6", "space_group": "P312", "property": "band gap", "method": {"name": "HSE06, without phonons or spin–orbit coupling, but for the values that name the coupling", "program": "dft"}, "notes": ["The change that spin–orbit coupling makes to the gap is from HSE06 made self-consistent with it.", "Coordinates of k are in the reciprocal axes of the conventional cell."], "structure": {"cell": {"a": 6.86, "c": 6.568}, "sites": [["K", "1a", 0, 0, 0], ["Cd", "1d", "1/3", "2/3", 0.5], ["Sb", "1f", "2/3", "1/3", 0.5], ["Cl", "6l", 0.0037, 0.3706, 0.2698]], "relaxed_in": "r²SCAN+rVV10", "starting_structure": "a calculated one from the Alexandria database"}, "values": {"band_gap_eV": 4.27, "gap_type": "direct", "valence_top_at": "A", "conduction_bottom_at": "A", "least_direct_gap_eV": 4.27, "band_gap_with_spin_orbit_eV": 3.97, "least_direct_gap_with_spin_orbit_eV": 3.97}, "ground_state": {"method": "r²SCAN+rVV10", "program": "dft", "energy_above_hull_meV_per_atom": 40, "band_gap_eV": 3.7, "band_gap_with_spin_orbit_eV": 3.39, "magnetic_order": "none"}, "notes_on_the_results": {"notes": ["The valence bands are as high at a point near k = (0.67, −0.33, 0.22), to within 0.01 eV."], "on_the_method": {"known_error": "In our tests on ten ionic halides to which it gave 4 to 6 eV, HSE06 was 1.1 to 2.6 eV narrower than the measured band gap."}}, "run_times": {"this_property": ["HSE06 single point with band energies, 2 runs (9 atoms, 3×3×3 k-mesh): 17 s (bands at 2 k-points) and 29 s (bands at 5 k-points) on 16 vCPUs.", "HSE06+SOC single point with band energies (9 atoms, 3×3×3 k-mesh, bands at 2 k-points): 3.0 min on 16 vCPUs (AMD EPYC).", "Together these used 61 vCPU-minutes."]}}